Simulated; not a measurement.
{"formula": "C14H11ClN2O", "space_group": "P-1", "property": "band gap under pressure", "method": {"name": "r²SCAN+rVV10, from cells of slightly less and more volume with the shape and atoms relaxed, at 0 K", "program": "dft", "known_error": "In our tests of r²SCAN on nine mostly stiff crystals without moments, the gap's dE/d ln V was on average 1.0 eV from the measured one and its dE/dP 7 meV per GPa, though a soft crystal's error per GPa can be many times that."}, "notes": ["Its molecules, chains or layers are only weakly bound to one another, so the modulus, and any slope per GPa, is rough.", "The remaining notes are on the crystal's structure and ground state.", "In a crystal of molecules, the gap in r²SCAN+rVV10 was typically 35 to 45% narrower than by G₀W₀ in our tests."], "caution": "Some of these results are doubtful; see the notes after them.", "structure": {"cell": {"a": 5.708, "b": 8.177, "c": 12.709, "alpha": 74.13, "beta": 88.62, "gamma": 85.6}, "sites": [["C", "2i", 0.0228, 0.4769, 0.3487], ["C", "2i", 0.0313, 0.3606, 0.6387], ["C", "2i", 0.1325, 0.598, 0.703], ["C", "2i", 0.2135, 0.9149, 0.871], ["C", "2i", 0.2415, 0.2713, 0.6798], ["C", "2i", 0.3051, 0.092, 0.6704], ["C", "2i", 0.308, 0.7882, 0.9602], ["C", "2i", 0.3188, 0.2262, 0.1312], ["C", "2i", 0.3447, 0.5094, 0.7428], ["C", "2i", 0.3556, 0.9649, 0.7805], ["C", "2i", 0.398, 0.3466, 0.7318], ["C", "2i", 0.4113, 0.102, 0.2209], ["C", "2i", 0.4507, 0.9213, 0.3823], ["C", "2i", 0.4622, 0.2811, 0.0399], ["H", "2i", -0.0062, 0.0096, 0.6432], ["H", "2i", 0.0358, 0.9704, 0.8738], ["H", "2i", 0.0895, 0.6953, 0.4036], ["H", "2i", 0.0897, 0.7249, 0.7116], ["H", "2i", 0.1885, 0.4089, 0.3793], ["H", "2i", 0.141, 0.2826, 0.1313], ["H", "2i", 0.2742, 0.8672, 0.5267], ["H", "2i", 0.3942, 0.3781, 0.969], ["H", "2i", 0.4678, 0.567, 0.783], ["H", "2i", 0.4379, 0.7226, 0.2357], ["H", "2i", 0.4539, 0.2404, 0.4732], ["O", "2i", 0.1467, 0.0384, 0.6045], ["N", "2i", 0.2959, 0.0289, 0.3202], ["N", "2i", 0.409, 0.828, 0.4834], ["Cl", "2i", 0.1305, 0.712, 0.0739]], "relaxed_in": "r²SCAN+rVV10", "starting_structure": "a measured one from the Crystallography Open Database"}, "values": {"gap_slope_with_pressure_meV_per_GPa": -35.3, "gap_slope_with_log_volume_eV": 0.45, "least_direct_gap_slope_with_log_volume_eV": 0.66, "hydrostatic_bulk_modulus_GPa": 12.6}, "ground_state": {"method": "r²SCAN+rVV10", "program": "dft", "energy_above_hull_meV_per_atom": 247, "band_gap_eV": 3.23, "magnetic_order": "none"}, "notes_on_the_results": {"notes": ["With 2% less and more volume (steps of 0.02 in ln V), and the shape and atoms relaxed, the pressure changes by +0.28 and −0.23 GPa, which is a bulk modulus of 12.6 GPa. Each 1% of volume changes a by 0.09%, b by 0.41% and c by 0.50%, and the angles too.", "The r²SCAN+rVV10 gap changes by −8 meV when squeezed and by +10 meV when stretched, so dE/d ln V is 0.45 eV and dE/dP is −35.3 meV per GPa.", "The least direct gap changes by −13 meV when squeezed and by +13 meV when stretched, so its dE/d ln V is 0.66 eV and its dE/dP is −52.2 meV per GPa.", "A slope of under 1 eV in the volume is within the method's error, so even its sign is unsure."]}, "run_times": {"this_property": ["r²SCAN+rVV10 relaxation in a fixed cell, 11 runs (58 atoms, 80 k-points): from 35 s (1 step) to 2.9 min (10 steps) on 16 vCPUs (Intel Xeon), summing to 20 min.", "r²SCAN+rVV10 single point with band energies, 3 runs (58 atoms, 24 k-points, bands at 46 k-points): 17 to 36 s each on 16 vCPUs (Intel Xeon), summing to 80 s.", "Together these used 5.7 vCPU-hours."]}}